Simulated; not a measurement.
{"formula": "Gd6MoO12", "space_group": "R-3", "property": "relaxed structure and formation energy", "method": {"name": "r²SCAN", "program": "dft", "known_error": "On oxides and halides in our tests, it missed measured formation enthalpies by 0.07 eV per atom and volumes by 1% on average. Its competing phases and elements may have used any of our builds. Put on one zero, their energies agreed within 0.13 meV per atom in nine of ten, but about one magnetic run in fifty ended in another state."}, "notes": ["A learned potential took the relaxation's first steps, and DFT finished it. No distortion of lower symmetry was looked for, except any that an order of spins or orbitals brings, so the crystal may be unstable against one.", "The hull is built from a list of measured and predicted phases of these elements, in the same method. Most of those were relaxed by a learned potential and then loosely by DFT, which in a few left the potential's cell as it was.", "In our tests the cohesive energies of 22 transition metals missed by 0.4 eV per atom on average, and a compound carries its elements' errors in proportion.", "A label such as O1 counts that element's sites, in the structure's order.", "The formation energy is relative to ferromagnetic hcp Gd, bcc Mo and O₂ molecules.", "Our list of phases has no other structure of this formula, so none was compared.", "The gap in r²SCAN is typically 20 to 30% too narrow, by our tests.", "r²SCAN can choose the wrong magnetic order, or give one to a crystal that really has none."], "structure": {"cell": {"a": 9.884, "c": 9.473}, "sites": [["Gd", "18f", 0.0445, 0.2563, 0.6447], ["Mo", "3a", 0, 0, 0], ["O", "18f", 0.0342, 0.2243, 0.4014], ["O", "18f", 0.0392, 0.1812, 0.8895]], "relaxed_in": "r²SCAN", "before_relaxation": {"source": "a guess, made by putting other elements into another crystal's structure, and relaxing or resizing it with learned potentials", "space_group": "R-3", "cell": {"a": 9.889, "c": 9.469}, "sites": [["Gd", "18f", 0.0443, 0.2557, 0.6451], ["Mo", "3a", 0, 0, 0], ["O", "18f", 0.0341, 0.2239, 0.4012], ["O", "18f", 0.0383, 0.1808, 0.8894]]}}, "values": {"formation_energy_eV_per_atom": -3.449, "energy_above_hull_meV_per_atom": 0, "cohesive_energy_eV_per_atom": 6.81, "band_gap_eV": 2.42, "gap_is_direct": false, "least_direct_gap_eV": 2.46, "density_g_per_cm3": 7.65, "volume_Å3_per_atom": 14.06, "magnetic_order": "antiferromagnetic", "kind_of_order_is_decided_in_this_method": true, "net_moment_μB_per_formula_unit": 0.0, "dimensions_of_bonding": 3, "is_polar": false, "nearest_neighbours_Å": {"Mo–O": 1.94, "Gd–O": 2.22}, "neighbours": {"Gd": "7 O at 2.22 to 2.68 Å", "Mo": "6 O at 1.94 Å [MoO₆ octahedron, angles 86 to 94°]", "O1": "4 Gd at 2.22 to 2.32 Å", "O2": "1 Mo at 1.94 Å and 3 Gd (1 at 2.43, 1 at 2.46 and 1 at 2.68 Å)"}, "shortest_distances_of_other_pairs_Å": {"Gd–Gd": 3.61, "Gd–Mo": 3.61}, "lowest_mixture_of_other_formulas": [{"formula": "Gd2O3", "space_group": "Ia-3", "share_of_atoms": 0.526, "formation_energy_eV_per_atom": -3.722, "structure_is_from": "the Materials Project"}, {"formula": "Gd2MoO6", "space_group": "C2/c", "share_of_atoms": 0.474, "formation_energy_eV_per_atom": -3.147, "structure_is_from": "the Materials Project"}], "energy_above_that_mixture_meV_per_atom": 0}, "notes_on_the_results": {"notes": ["Through its 7 O, Gd shares edges with 8 Gd and 1 Mo, and corners with 2 Gd and 1 Mo. Through its 6 O, Mo shares edges with 6 Gd, and corners with 6 Gd.", "The relaxed crystal is itself among the listed phases, one built by analogy with a form of Gd₆WO₁₂.", "The band gap is indirect, from a point near k = (0.39, −0.37, 0.25) to the zone-boundary point k = (0.5, 0.5, 0). The least direct gap lies at a point near k = (0.55, 0.3, 0.11). Here k is in the reciprocal axes of the conventional cell."]}, "run_times": {"relaxation_and_ground_state": ["The learned potential PET-OMat, first guess at the structure, which DFT may not use (19 atoms): 7 s on 4 vCPUs (Intel Xeon).", "r²SCAN single point, 4 runs (19 atoms, spin-polarised): from 11 s (54 k-points, light settings) to 28 s (4×4×4 k-mesh, light settings) on 4 vCPUs, summing to 76 s.", "r²SCAN single point, 14 runs (spin-polarised): from 10 s (19 atoms, 54 k-points, light settings) to 50 s (19 atoms, 160 k-points) on 16 vCPUs (AMD EPYC), summing to 4.4 min.", "r²SCAN relaxation (19 atoms, 54 k-points, spin-polarised, 5 steps): 13 s on 16 vCPUs (AMD EPYC).", "r²SCAN single point with band energies, 3 runs (19 atoms, 160 k-points, spin-polarised): from 26 s (bands at 15 k-points) to 43 s (bands at 63 k-points) on 16 vCPUs (AMD EPYC), summing to 1.8 min.", "Together these used 1.8 vCPU-hours."]}}